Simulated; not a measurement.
{"formula": "Cr2Ir3Zn", "space_group": "P4/mmm", "property": "plasma frequency and Fermi velocity", "method": {"name": "r²SCAN", "program": "The DFT code and BoltzTraP2 26.3.1", "known_error": "In our tests on 28 metals, its plasma frequencies missed the measured ones by 13% in the median and were mostly too high, most of all in the magnets Fe and FeSn, at 1.7 and 2.6 times the measured."}, "notes": ["BoltzTraP2 interpolated the bands from 2044 irreducible k-points. The sums over the Fermi surface are at 300 K, without spin–orbit coupling. The plasma frequency is Drude's, unscreened. All electrons are taken to have one mean free path λ, which isn't calculated. Correlations that make electrons heavier are left out.", "These are the figures of the magnetic order that is given, and can change much with that order.", "The remaining notes are on the crystal's structure and ground state.", "r²SCAN puts the magnetic metals Cr, Fe and Co too low in energy beside many of their compounds, so one that has been made can seem unstable, most of all where that element is among its competing phases.", "r²SCAN can give a metal moments that are too large, or that the real one lacks, and can choose the wrong order."], "values": {"plasma_frequency_eV": 4.29, "rms_fermi_velocity_1e5_m_per_s": 3.68, "resistivity_times_mean_free_path_1e-16_ohm_m2": 11.7, "lowest_plasma_frequency_eV": 2.97, "highest_plasma_frequency_eV": 4.81, "resistivity_times_mean_free_path_along_best_axis_1e-16_ohm_m2": 9.64, "resistivity_times_mean_free_path_along_worst_axis_1e-16_ohm_m2": 20.1}, "structure": {"cell": {"a": 2.754, "c": 10.744}, "sites": [["Cr", "2g", 0, 0, 0.1701], ["Ir", "1c", 0.5, 0.5, 0], ["Ir", "2h", 0.5, 0.5, 0.3301], ["Zn", "1b", 0, 0, 0.5]], "relaxed_in": "r²SCAN", "starting_structure": "a calculated one from the Alexandria database"}, "ground_state": {"method": "r²SCAN", "program": "dft", "energy_above_hull_meV_per_atom": 18, "magnetic_order": "antiferromagnetic"}, "notes_on_the_results": {"notes": ["The plasma frequency is 4.81 eV in the ab plane and 2.97 along c, with a root mean square of 4.29. On their own k-mesh, these sums have 0.70 states per eV and atom at the Fermi level.", "The resistivity times λ is 9.64 × 10⁻¹⁶ Ω m² in the ab plane and 20.1 along c, with a harmonic mean of 11.7."]}, "run_times": {"this_property": ["r²SCAN single point with band energies, 14 runs (12 atoms, 784 k-points, spin-polarised): from 19 s (bands at 65 k-points) to 49 s (bands at 409 k-points) on 16 vCPUs, summing to 8.9 min.", "BoltzTraP2, band interpolation and Boltzmann transport, 5 runs (12 atoms): from 5 s (24 bands, 65 irreducible k-points) to 43 s (26 bands, 2,044 irreducible k-points) on 4 vCPUs (AMD EPYC), summing to 81 s.", "Together these used 2.5 vCPU-hours."]}}